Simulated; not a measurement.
{"formula": "Rb2Hg3Te2", "space_group": "C2/m", "property": "refractive index and optical absorption", "method": {"name": "r²SCAN with spin–orbit coupling, by independent particles, with the shift that would give HSE06's gap without the coupling, and without excitons, local fields or phonons", "program": "dft", "known_error": "In our tests it missed 15 measured gaps of compounds of Tl, Pb or Bi by 0.4 eV on average, mostly too low, and eight refractive indices were 4% too high."}, "notes": ["Each transition is smeared by 0.1 eV, which limits how well an onset is placed.", "The remaining notes are on the crystal's structure and ground state.", "The ground state's two gaps alone don't show whether spin–orbit coupling has inverted the bands.", "With spin–orbit coupling a gap in r²SCAN+rVV10 is usually too narrow, unless the bands are inverted, so it needn't be nearer the real one than the gap without."], "caution": "The crystal's structure or ground state is in some doubt; see the notes after the results.", "values": {"refractive_index_at_long_wavelengths": 3.39, "electronic_permittivity": 11.5, "refractive_index_at_589_nm": 3.43, "refractive_index_at_589_nm_by_polarisation": {"at 37° from a": 2.89, "along b": 3.54, "at 47° from c": 3.81}, "birefringence_at_long_wavelengths": 0.403, "birefringence_at_589_nm": 0.925, "abbe_number": null, "onset_of_direct_absorption_at_1_per_μm_eV": 0.64, "onset_above_band_gap_eV": 0.16, "onset_of_direct_absorption_at_10_per_μm_eV": 1.44, "direct_absorption_at_589_nm_per_μm": 27, "efficiency_of_an_ideal_solar_cell_0.5_μm_thick_by_direct_absorption_percent": 12.7}, "structure": {"cell": {"a": 12.041, "b": 5.208, "c": 7.568, "beta": 99.75}, "sites": [["Rb", "4i", 0.3706, 0, 0.2189], ["Hg", "2a", 0, 0, 0], ["Hg", "4i", 0.104, 0, 0.4482], ["Te", "4i", 0.325, 0, 0.7147]], "relaxed_in": "r²SCAN+rVV10", "starting_structure": "a calculated one from the Alexandria database"}, "ground_state": {"method": "r²SCAN+rVV10", "program": "dft", "energy_above_hull_meV_per_atom": 50, "magnetic_order": "none"}, "notes_on_the_results": {"notes": ["Every transition is moved up by 0.18 eV, which without the coupling would make the least direct gap 0.65 eV, as in HSE06. The coupling narrows r²SCAN's least direct gap by 0.17 eV, to 0.29 eV, which the shift makes 0.48 eV. It narrows r²SCAN's band gap by 0.17 eV, and the same change turns the 0.65 eV in HSE06 into 0.48 eV.", "The polarisations' onsets lie close together: their spread, from where one reaches 1 per μm to where all do, is 0.06 eV.", "Up to 7 eV, the mean ε₂, smoothed by 0.1 eV, has a peak of 12 at 2.6 eV.", "Light of 589 nm lies above the direct gap, so the index there is the real part of a complex one, which we haven't tested and which can change fast with the wavelength. The mean index doesn't rise from 656 nm to 486, where it is 3.59 and 3.52, so it has no Abbe number.", "Sunlight (AM1.5G) offers 66.8 mA/cm² above the band gap of 0.48 eV, of which a film 500 nm thick on a mirror, with no reflection at its front, absorbs 62.0. With only the radiative loss of a perfect absorber with that gap, a film's efficiency would be 12.7%.", "Without the coupling, by the same functional and shift, absorption would reach 1 per μm at 0.79 eV, which is 0.14 eV above its band gap of 0.65 eV; the spread between polarisations would be 0.32 eV; at 589 nm the absorption would be 24 per μm and the index 3.53; a film's efficiency would be 19.5%.", "The onsets share the error of HSE06's gap. In our tests on 27 semiconductors to which it gave under 1 eV, HSE06 missed the measured gap by 0.2 eV on average.", "The remaining notes are on the crystal's structure and ground state.", "In r²SCAN+rVV10, a gap as narrow as this crystal's is often half the real one, or less."]}, "run_times": {"this_property": ["r²SCAN single point, 2 runs (7 atoms): 12 s (45 k-points) and 15 s (192 k-points) on 4 vCPUs (Intel Xeon).", "r²SCAN single point with band energies (7 atoms, 100 k-points, bands at 154 k-points): 22 s on 16 vCPUs (AMD EPYC).", "r²SCAN single point with band energies (7 atoms, 100 k-points, bands at 5 k-points): 13 s on 4 vCPUs (Intel Xeon).", "HSE06 single point with band energies (7 atoms, 75 k-points, bands at 5 k-points): 65 s on 16 vCPUs (Intel Xeon).", "r²SCAN+SOC single point with band energies (7 atoms, 72 k-points, with a search for the band edges over many further k-points): 17 s on 16 vCPUs (Intel Xeon).", "r²SCAN+SOC ground state and band symmetries (7 atoms, 144 k-points): 73 s on 16 vCPUs (Intel Xeon).", "r²SCAN+SOC single point with independent-particle optics (7 atoms, 240 k-points, 1,920-point k-mesh for the optics, 192 bands): 11 min on 16 vCPUs (Intel Xeon).", "r²SCAN single point with independent-particle optics (7 atoms, 240 k-points, 1,920-point k-mesh for the optics, 96 bands): 68 s on 16 vCPUs (Intel Xeon).", "r²SCAN single point with independent-particle optics (7 atoms, 162 k-points, 96 bands, k·p interpolation between the k-points): 1.8 min on 4 vCPUs (Intel Xeon).", "Together these used 4.1 vCPU-hours."]}}